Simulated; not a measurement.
{"formula": "Y2PdAu3Al4", "space_group": "P-4m2", "property": "plasma frequency and Fermi velocity", "method": {"name": "r²SCAN", "program": "The DFT code and BoltzTraP2 26.3.1", "known_error": "In our tests on 28 metals, its plasma frequencies missed the measured ones by 13% in the median and were mostly too high, most of all in the magnets Fe and FeSn, at 1.7 and 2.6 times the measured."}, "notes": ["BoltzTraP2 interpolated the bands from 1768 irreducible k-points. The sums over the Fermi surface are at 300 K, without spin–orbit coupling. The plasma frequency is Drude's, unscreened. All electrons are taken to have one mean free path λ, which isn't calculated. Correlations that make electrons heavier are left out."], "structure": {"cell": {"a": 4.272, "c": 10.5}, "sites": [["Y", "2g", 0, 0.5, 0.2486], ["Pd", "1a", 0, 0, 0], ["Au", "1b", 0.5, 0.5, 0], ["Au", "2g", 0, 0.5, 0.6371], ["Al", "1c", 0.5, 0.5, 0.5], ["Al", "1d", 0, 0, 0.5], ["Al", "2g", 0, 0.5, 0.8729]], "relaxed_in": "r²SCAN", "starting_structure": "a calculated one from the Alexandria database"}, "values": {"plasma_frequency_eV": 5.06, "rms_fermi_velocity_1e5_m_per_s": 6.51, "resistivity_times_mean_free_path_1e-16_ohm_m2": 12.9, "lowest_plasma_frequency_eV": 3.73, "highest_plasma_frequency_eV": 5.61, "resistivity_times_mean_free_path_along_best_axis_1e-16_ohm_m2": 10.5, "resistivity_times_mean_free_path_along_worst_axis_1e-16_ohm_m2": 23.3}, "ground_state": {"method": "r²SCAN", "program": "dft", "energy_above_hull_meV_per_atom": 16, "magnetic_order": "none"}, "notes_on_the_results": {"notes": ["The plasma frequency is 5.61 eV in the ab plane and 3.73 along c, with a root mean square of 5.06. On their own k-mesh, these sums have 0.44 states per eV and atom at the Fermi level.", "The resistivity times λ is 10.5 × 10⁻¹⁶ Ω m² in the ab plane and 23.3 along c, with a harmonic mean of 12.9."]}, "run_times": {"this_property": ["r²SCAN single point with band energies (10 atoms, 256 k-points, bands at 50 k-points): 28 s on 4 vCPUs (AMD EPYC).", "r²SCAN single point with band energies, 9 runs (10 atoms, 256 k-points): from 13 s (bands at 115 k-points) to 33 s (bands at 884 k-points) on 16 vCPUs (AMD EPYC), summing to 3.5 min.", "BoltzTraP2, band interpolation and Boltzmann transport, 5 runs (10 atoms, 7 bands): from 7 s (115 irreducible k-points) to 23 s (1,768 irreducible k-points) on 4 vCPUs (AMD EPYC), summing to 59 s.", "Together these used 61 vCPU-minutes."]}}